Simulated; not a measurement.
{"formula": "Sr2Au4GeSb3", "space_group": "P-4m2", "property": "relaxed structure and formation energy", "method": {"name": "r²SCAN+rVV10", "program": "dft"}, "notes": ["A learned potential took the relaxation's first steps, and DFT finished it. No distortion of lower symmetry was looked for, except any that an order of spins or orbitals brings, so the crystal may be unstable against one.", "The values with spin–orbit coupling rest on a further run, with no atom moved. All the others leave it out.", "The hull is built from a list of measured and predicted phases of these elements, in the same method. Most of those were relaxed by a learned potential and then loosely by DFT, which in a few left the potential's cell as it was.", "In our tests the cohesive energies of 22 transition metals missed by 0.4 eV per atom on average, and a compound carries its elements' errors in proportion.", "The states at the Fermi level are averaged over about 0.1 eV.", "A label such as Au1 counts that element's sites, in the structure's order.", "Our list of phases has no other structure of this formula, so none was compared."], "structure": {"cell": {"a": 4.643, "c": 11.304}, "sites": [["Sr", "2g", 0, 0.5, 0.2459], ["Au", "1a", 0, 0, 0], ["Au", "1b", 0.5, 0.5, 0], ["Au", "2g", 0, 0.5, 0.6295], ["Ge", "1c", 0.5, 0.5, 0.5], ["Sb", "1d", 0, 0, 0.5], ["Sb", "2g", 0, 0.5, 0.8645]], "relaxed_in": "r²SCAN+rVV10", "before_relaxation": {"source": "a calculated one from the Alexandria database", "space_group": "P-4m2", "cell": {"a": 4.722, "c": 11.438}, "sites": [["Sr", "2g", 0, 0.5, 0.2438], ["Au", "1a", 0, 0, 0], ["Au", "1b", 0.5, 0.5, 0], ["Au", "2g", 0, 0.5, 0.63], ["Ge", "1c", 0.5, 0.5, 0.5], ["Sb", "1d", 0, 0, 0.5], ["Sb", "2g", 0, 0.5, 0.8659]]}}, "values": {"formation_energy_eV_per_atom": -0.547, "energy_above_hull_meV_per_atom": 63, "cohesive_energy_eV_per_atom": 3.71, "band_gap_eV": 0.0, "states_at_fermi_level_per_eV_per_atom": 0.32, "unenhanced_sommerfeld_coefficient_mJ_per_K2_per_mol_of_atoms": 0.76, "density_g_per_cm3": 9.55, "volume_Å3_per_atom": 24.36, "magnetic_order": "none", "formation_energy_with_spin_orbit_eV_per_atom": -0.552, "band_gap_with_spin_orbit_eV": 0.0, "states_at_fermi_level_with_spin_orbit_per_eV_per_atom": 0.34, "dimensions_of_bonding": 3, "is_polar": false, "nearest_neighbours_Å": {"Au–Sb": 2.66, "Au–Ge": 2.74, "Sr–Sb": 3.51}, "neighbours": {"Sr": "6 Sb (4 at 3.51 and 2 at 3.69 Å), 8 Au (4 at 3.57 and 4 at 3.62 Å) and 2 Ge at 3.69 Å [1 more Sb at 4.31 Å]", "Au1 and Au2": "4 Sb at 2.78 Å, 4 Au at 3.28 Å and 4 Sr at 3.62 Å", "Au3": "3 Sb (1 at 2.66 and 2 at 2.74 Å), 2 Ge at 2.74 Å and 4 Sr at 3.57 Å", "Ge": "4 Au at 2.74 Å, 4 Sb at 3.28 Å and 4 Sr at 3.69 Å [distorted cuboctahedron]", "Sb1": "4 Au at 2.74 Å, 4 Ge at 3.28 Å and 4 Sr at 3.69 Å [distorted cuboctahedron]", "Sb2": "5 Au (1 at 2.66 and 4 at 2.78 Å) and 4 Sr at 3.51 Å"}, "lowest_mixture_of_other_formulas": [{"formula": "SrAuSb", "space_group": "P6_3/mmc", "share_of_atoms": 0.6, "formation_energy_eV_per_atom": -1.002}, {"formula": "AuSb2", "space_group": "Pa-3", "share_of_atoms": 0.15, "formation_energy_eV_per_atom": -0.055, "structure_is_from": "the Materials Project"}, {"formula": "Au", "share_of_atoms": 0.15}, {"formula": "Ge", "share_of_atoms": 0.1}], "energy_above_that_mixture_meV_per_atom": 63}, "notes_on_the_results": {"notes": ["The formation energy is relative to fcc Sr (ferromagnetic in r²SCAN+rVV10, unlike the real metal; the moments lower that metal by about 8 meV per Sr atom), fcc Au, diamond Ge and rhombohedral Sb.", "No lower state came from starting with parallel spins."], "on_the_method": {"known_error": "On compounds with a large volume per atom in our tests, it missed measured formation enthalpies by 0.06 eV per atom and volumes by 1.7% on average. Its competing phases and elements may have used any of our builds. Put on one zero, their energies agreed within 0.13 meV per atom in nine of ten, but about one magnetic run in fifty ended in another state."}}, "run_times": {"relaxation_and_ground_state": ["The learned potential PET-MAD, first guess at the structure, which DFT may not use (10 atoms): 13 s on 4 vCPUs (AMD EPYC).", "r²SCAN+rVV10 single point, 5 runs (10 atoms): from 12 s (128 k-points, light settings) to 30 s (384 k-points) on 4 vCPUs (AMD EPYC), summing to 1.8 min.", "r²SCAN+rVV10 relaxation, 2 runs (10 atoms, 5 steps): 10 s (144 k-points) and 18 s (384 k-points) on 16 vCPUs (AMD EPYC).", "r²SCAN+rVV10 single point with band energies (10 atoms, 196 k-points, bands at 101 k-points): 14 s on 16 vCPUs (AMD EPYC).", "r²SCAN+rVV10 single point with density of states (10 atoms, 147 k-points, 1,176-point k-mesh for the density of states): 15 s on 16 vCPUs (AMD EPYC).", "r²SCAN+rVV10+SOC single point with density of states (10 atoms, 147 k-points, 1,176-point k-mesh for the density of states): 58 s on 16 vCPUs (AMD EPYC).", "Together these used 39 vCPU-minutes."]}}